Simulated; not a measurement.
{"material": "amorphous SiO₂/largely crystalline HfO₂ with an oxide layer of 50% Sm and 50% V", "family": "dipole layers between amorphous silica and largely crystalline hafnia", "design": {"dopant": "Sm", "codopant": "V", "share": 50}, "added_cations_1e14_per_cm2": {"Sm": 3.63, "V": 3.63}, "method": "Learned potentials made this structure. NEP89 quenched the two films, and PET-MAD relaxed them, and then, with every mass set to 25 u, melted the middle of the stack at 5000 K, held it at 3200 K for 4.5 ps, cooled it to 1400 K in 9 ps and then to 100 K, and relaxed it. r²SCAN in our DFT code at 500 eV (PAW, Γ point, dipole correction) then relaxed it for up to 12 steps, towards 0.12 eV/Å. Atoms tagged 0 stayed where the potentials put them, and those tagged 2 moved as one body. The undoped stacks' and crystalline oxides' values were calculated beforehand in our DFT code, with the same PAW files. A threshold shift is the vacuum step of a blank, which is the same stack with a layer of HfO₂, less this stack's. The learned potential is poor for open 4f shells, so it melted Y in place of Sm, and only the DFT relaxation tells the two apart. There Sm is trivalent, with its 4f electrons held in the core, so their levels are left out of the gap.", "check_against_measurements": "This method missed its check: for six elements, differences between mean shifts were 0.32 V off, where 0.25 was allowed and predicting no change gives 0.44. That supports a large change's direction, and not its size. The other quantities are unchecked. No measured shift was compared for Sm. No measured shift was compared for V.", "limits": "There is no silicon channel, gate metal or fixed charge, and the layer was put at the interface by hand. The potentials have no explicit long-range electrostatics. PET-MAD's energies favour large dipoles more than r²SCAN's do, so it probably exaggerates differences between layers. The slab's free faces can set its gap. The melt's height is fixed by an assumed volume for each oxide, which the added thickness mostly repeats.", "note": "This is one small glass. Its step scatters from glass to glass by 0.6 to 1.2 V, depending on the layer, so only the mean of many is a prediction. A state's shares are as our DFT code divides it among the atoms, and another division would give other shares.", "caution": "Some of these results are doubtful; see the notes after them.", "zero_of_the_shifts": "The blank only adds HfO₂ to HfO₂, which should shift nothing, yet its vacuum step lies 0.26 ± 0.05 V from that of the stack with no layer, for an unknown cause. So the zero of these shifts is unsure by about that much, and those from the blank were mostly more negative than the measured ones. This layer's mean shift is negative from the blank and positive from the stack with no layer, so the calculation doesn't show which way it moves a threshold.", "threshold_shift_of_all_cells_V": {"mean": -0.241, "standard_error": 0.066, "cells": 127, "mean_from_the_stack_with_no_layer": 0.026}, "r2SCAN": {"vacuum_step_hafnia_less_silica_eV": -0.239, "slab_gap_eV": 1.694, "highest_filled_state_shares": {"Si": 0.0, "O": 0.94, "Hf": 0.05, "Sm": 0.01, "V": 0.0}, "lowest_empty_state_shares": {"Si": 0.01, "O": 0.26, "Hf": 0.0, "Sm": 0.01, "V": 0.72}, "threshold_shift_V": -1.288, "largest_force_left_eV_per_angstrom": 0.66, "dopants": {"Sm": {"effective_coordination_number": 4.89, "oxygen_bond_angstrom": 2.297, "share_of_its_oxygens_on_Si": 0.45, "share_of_its_oxygens_on_Hf": 0.45}, "V": {"effective_coordination_number": 3.72, "oxygen_bond_angstrom": 1.715, "share_of_its_oxygens_on_Si": 0.38, "share_of_its_oxygens_on_Hf": 0.25}}, "Si_O_Si_bridges": 41, "oxygens_on_one_Si": 14, "O_O_bonds": 0}, "structure_from_the_learned_potentials": {"cell_angstrom": [10.5, 10.5, 30.0], "elements": "Si Si O O Si O Si O Si Si O O O O O O Si O O Si O O Si O O O O O Si O O O O Si O O Si Si O O Si O Si Si O O Si Si O O O O O O Si O O O O O O O Si O O Si O Si Si O O Si O O O Hf Hf O Hf Hf O Hf Hf O O O O O O Hf O O O O O O O O O Hf Hf O O O Hf Hf O O O Hf O O O O Hf O Hf O O Hf Hf O Hf Hf Hf Hf O O O O O Hf O Hf O O O O O Hf O O O Hf Sm O O Sm V O V O O O O O Sm Sm O O V O O O O O O V", "tags": "101011110001111000100001101100000001100111100011101010011100011000010001112212221112122122111221222121121112122221211122121121211122221121211122111111111111111111111111", "positions_angstrom": [[10.25, 9.963, 11.408], [3.743, 7.962, 6.334], [0.039, 6.546, 12.707], [6.683, 7.696, 8.229], [9.394, 5.89, 11.758], [1.228, 7.767, 9.724], [5.222, 9.319, 11.981], [2.686, 5.604, 9.356], [7.82, 4.75, 7.387], [2.595, 2.684, 7.664], [5.491, 1.182, 6.501], [5.217, 0.195, 12.925], [5.748, 5.382, 12.707], [1.15, 6.928, 14.926], [5.94, 9.829, 10.59], [7.615, 5.301, 8.906], [2.109, 6.927, 8.644], [10.08, 1.79, 8.5], [6.193, 6.852, 10.612], [6.416, 6.373, 9.114], [4.412, 10.348, 8.463], [3.906, 3.559, 7.983], [4.159, 0.345, 6.926], [0.575, 9.449, 12.715], [6.177, 8.2, 12.853], [9.396, 4.462, 7.224], [4.48, 3.002, 12.809], [4.272, 1.298, 10.784], [6.806, 7.455, 6.618], [1.114, 6.364, 7.512], [6.284, 1.548, 8.997], [2.072, 2.208, 9.1], [2.573, 7.153, 5.482], [4.028, 4.717, 9.104], [5.128, 5.672, 8.451], [9.461, 8.722, 10.756], [10.081, 7.732, 9.657], [6.64, 1.864, 7.432], [7.368, 5.939, 6.362], [3.233, 5.517, 12.922], [4.483, 7.514, 17.219], [9.339, 4.302, 12.052], [2.626, 0.086, 14.5], [9.496, 8.738, 6.69], [3.752, 9.564, 6.034], [1.523, 3.654, 6.99], [4.197, 1.435, 12.422], [0.682, 1.662, 9.704], [4.424, 4.335, 10.632], [0.493, 5.216, 5.294], [8.059, 6.502, 12.41], [6.892, 3.44, 7.154], [8.869, 7.582, 15.051], [9.544, 8.254, 8.251], [1.056, 6.641, 5.92], [9.669, 6.255, 10.207], [0.65, 0.12, 10.217], [0.517, 2.499, 11.094], [3.296, 7.754, 7.899], [2.926, 1.389, 6.773], [8.011, 1.134, 7.034], [2.936, 9.039, 14.274], [4.385, 4.56, 12.263], [10.473, 7.84, 5.737], [5.292, 7.533, 6.002], [9.605, 1.288, 7.006], [10.063, 10.273, 6.624], [5.236, 0.508, 9.713], [0.107, 3.94, 6.286], [7.954, 8.522, 6.147], [10.096, 2.412, 5.898], [6.49, 6.7, 12.178], [5.953, 8.974, 20.952], [8.159, 0.177, 19.522], [1.928, 3.98, 22.889], [8.647, 0.479, 24.271], [6.862, 9.266, 19.138], [4.646, 7.485, 22.695], [3.4, 0.481, 24.28], [6.061, 2.231, 23.17], [0.607, 5.695, 21.107], [4.568, 0.381, 17.331], [9.703, 4.208, 17.162], [9.898, 3.983, 22.684], [5.792, 2.197, 21.027], [9.897, 0.482, 22.688], [4.696, 2.234, 24.646], [3.293, 9.212, 20.566], [4.646, 0.485, 22.692], [0.814, 5.731, 23.17], [1.267, 4.677, 16.769], [8.614, 5.512, 20.438], [3.727, 4.04, 18.523], [9.895, 7.482, 22.685], [1.927, 7.483, 22.89], [2.791, 1.01, 13.119], [9.945, 2.234, 24.644], [7.505, 9.232, 24.694], [7.504, 5.727, 24.699], [4.428, 7.515, 20.657], [6.061, 9.231, 23.172], [6.014, 5.209, 17.254], [5.654, 0.493, 19.204], [2.254, 2.231, 24.706], [7.134, 5.859, 19.055], [9.925, 0.659, 20.468], [8.781, 10.249, 14.763], [2.255, 9.232, 24.705], [8.197, 7.784, 19.413], [3.399, 7.481, 24.282], [7.176, 0.481, 22.879], [4.646, 3.989, 22.695], [1.926, 0.481, 22.892], [0.231, 9.167, 20.914], [0.814, 2.231, 23.174], [3.298, 2.518, 20.768], [7.152, 2.084, 19.135], [0.332, 4.229, 18.909], [9.946, 9.227, 24.645], [8.65, 7.478, 24.271], [9.917, 3.932, 20.658], [7.503, 2.229, 24.693], [4.154, 0.789, 20.59], [1.977, 5.472, 18.595], [0.813, 9.23, 23.173], [9.968, 7.256, 20.451], [7.177, 3.981, 22.88], [8.516, 2.763, 17.765], [8.594, 2.435, 20.499], [0.394, 0.419, 18.863], [7.173, 7.479, 22.887], [3.399, 3.981, 24.281], [9.945, 5.728, 24.642], [8.649, 3.978, 24.269], [3.294, 5.874, 20.198], [9.68, 4.999, 15.124], [4.696, 5.732, 24.656], [3.728, 8.935, 17.528], [2.253, 5.732, 24.701], [4.578, 4.015, 20.539], [4.198, 3.873, 15.807], [0.559, 2.244, 21.115], [4.698, 9.234, 24.651], [6.059, 5.729, 23.178], [2.578, 5.126, 15.175], [1.24, 3.894, 13.401], [5.678, 2.239, 17.384], [2.207, 7.771, 12.785], [0.023, 3.146, 12.657], [3.209, 0.692, 18.718], [10.039, 0.312, 13.901], [3.564, 0.708, 15.653], [0.897, 7.215, 18.937], [6.315, 3.967, 19.366], [5.46, 7.411, 18.679], [1.005, 0.242, 14.89], [1.819, 9.408, 18.904], [6.975, 8.723, 15.23], [3.277, 6.4, 17.177], [6.428, 9.722, 17.12], [10.056, 6.522, 14.528], [8.601, 5.652, 17.724], [9.274, 0.471, 12.182], [3.848, 8.586, 11.671], [5.374, 7.51, 15.892], [9.897, 2.128, 13.926], [5.796, 5.878, 20.998], [4.986, 3.881, 17.278]]}, "structure_after_r2SCAN": {"cell_angstrom": [10.5, 10.5, 30.0], "elements": "Si Si O O Si O Si O Si Si O O O O O O Si O O Si O O Si O O O O O Si O O O O Si O O Si Si O O Si O Si Si O O Si Si O O O O O O Si O O O O O O O Si O O Si O Si Si O O Si O O O Hf Hf O Hf Hf O Hf Hf O O O O O O Hf O O O O O O O O O Hf Hf O O O Hf Hf O O O Hf O O O O Hf O Hf O O Hf Hf O Hf Hf Hf Hf O O O O O Hf O Hf O O O O O Hf O O O Hf Sm O O Sm V O V O O O O O Sm Sm O O V O O O O O O V", "tags": "101011110001111000100001101100000001100111100011101010011100011000010001112212221112122122111221222121121112122221211122121121211122221121211122111111111111111111111111", "positions_angstrom": [[10.432, 10.108, 11.469], [3.743, 7.962, 6.334], [0.119, 6.506, 12.809], [6.683, 7.696, 8.229], [9.398, 5.932, 11.902], [1.219, 7.769, 9.724], [5.285, 9.329, 11.92], [2.695, 5.613, 9.369], [7.82, 4.75, 7.387], [2.595, 2.684, 7.664], [5.491, 1.182, 6.501], [5.334, 0.196, 12.858], [5.883, 5.328, 12.671], [1.556, 6.874, 14.932], [6.035, 9.841, 10.542], [7.615, 5.301, 8.906], [2.109, 6.927, 8.644], [10.08, 1.79, 8.5], [6.27, 6.84, 10.618], [6.416, 6.373, 9.114], [4.412, 10.348, 8.463], [3.906, 3.559, 7.983], [4.159, 0.345, 6.926], [0.712, 9.507, 12.757], [6.16, 8.19, 12.808], [9.396, 4.462, 7.224], [4.64, 2.972, 12.77], [4.289, 1.272, 10.77], [6.806, 7.455, 6.618], [1.114, 6.364, 7.512], [6.284, 1.548, 8.997], [2.072, 2.208, 9.1], [2.573, 7.153, 5.482], [4.028, 4.717, 9.104], [5.128, 5.672, 8.451], [9.552, 8.94, 10.774], [10.065, 7.834, 9.716], [6.64, 1.864, 7.432], [7.368, 5.939, 6.362], [3.38, 5.464, 12.888], [5.068, 7.355, 17.226], [9.21, 4.354, 12.191], [2.915, 0.035, 14.539], [9.496, 8.738, 6.69], [3.752, 9.564, 6.034], [1.523, 3.654, 6.99], [4.302, 1.422, 12.407], [0.672, 1.717, 9.684], [4.484, 4.311, 10.6], [0.493, 5.216, 5.294], [8.102, 6.665, 12.559], [6.892, 3.44, 7.154], [9.285, 7.342, 15.288], [9.544, 8.254, 8.251], [1.056, 6.641, 5.92], [9.596, 6.407, 10.358], [0.828, 0.216, 10.263], [0.232, 2.698, 10.848], [3.296, 7.754, 7.899], [2.926, 1.389, 6.773], [8.011, 1.134, 7.034], [3.188, 8.999, 14.203], [4.509, 4.512, 12.228], [10.473, 7.84, 5.737], [5.292, 7.533, 6.002], [9.605, 1.288, 7.006], [10.063, 10.273, 6.624], [5.254, 0.496, 9.702], [0.107, 3.94, 6.286], [7.954, 8.522, 6.147], [10.096, 2.412, 5.898], [6.542, 6.701, 12.182], [6.622, 8.712, 20.833], [8.808, -0.121, 19.336], [2.61, 3.672, 22.756], [9.33, 0.171, 24.138], [7.48, 8.993, 19.009], [5.328, 7.177, 22.563], [4.083, 0.173, 24.148], [6.744, 1.923, 23.037], [1.308, 5.368, 20.9], [5.124, 0.229, 17.22], [10.425, 3.841, 17.041], [10.581, 3.675, 22.552], [6.458, 1.885, 20.901], [10.58, 0.174, 22.556], [5.379, 1.926, 24.514], [3.974, 8.899, 20.404], [5.329, 0.177, 22.56], [1.497, 5.423, 23.038], [1.945, 4.617, 16.738], [9.277, 5.214, 20.374], [4.414, 3.797, 18.424], [10.578, 7.174, 22.553], [2.609, 7.175, 22.758], [2.938, 1.012, 13.181], [10.627, 1.926, 24.512], [8.187, 8.924, 24.562], [8.187, 5.419, 24.567], [5.081, 7.222, 20.557], [6.744, 8.923, 23.04], [6.68, 5.018, 17.183], [6.292, 0.223, 19.036], [2.936, 1.923, 24.573], [7.811, 5.558, 18.974], [10.549, 0.359, 20.338], [9.101, 10.157, 14.751], [2.938, 8.924, 24.572], [8.807, 7.481, 19.3], [4.082, 7.173, 24.15], [7.859, 0.173, 22.746], [5.329, 3.681, 22.562], [2.609, 0.173, 22.76], [0.862, 8.875, 20.767], [1.496, 1.923, 23.041], [3.975, 2.228, 20.666], [7.838, 1.778, 18.917], [1.023, 3.77, 18.793], [10.628, 8.919, 24.512], [9.333, 7.17, 24.139], [10.561, 3.599, 20.532], [8.186, 1.921, 24.561], [4.834, 0.498, 20.478], [2.524, 5.19, 18.711], [1.495, 8.922, 23.041], [10.56, 6.957, 20.353], [7.859, 3.673, 22.747], [9.188, 2.392, 17.557], [9.237, 2.136, 20.322], [0.997, 0.184, 18.719], [7.856, 7.171, 22.754], [4.082, 3.673, 24.149], [10.628, 5.42, 24.509], [9.332, 3.67, 24.137], [3.965, 5.562, 20.202], [10.213, 4.782, 15.118], [5.379, 5.424, 24.524], [4.349, 8.8, 17.342], [2.936, 5.424, 24.569], [5.277, 3.694, 20.424], [4.826, 3.744, 15.75], [1.202, 1.929, 20.993], [5.381, 8.926, 24.518], [6.742, 5.421, 23.045], [3.393, 5.379, 15.338], [1.22, 3.762, 12.945], [6.324, 1.998, 17.201], [2.317, 7.714, 12.709], [-0.113, 3.046, 12.555], [3.832, 0.484, 18.635], [10.366, 0.374, 14.041], [3.956, 0.586, 15.629], [1.406, 6.901, 18.824], [6.999, 3.644, 19.22], [6.094, 7.224, 18.576], [1.314, 0.184, 15.023], [2.408, 9.095, 18.732], [7.386, 8.447, 15.064], [3.834, 6.325, 17.444], [6.943, 9.412, 16.97], [10.481, 6.357, 14.651], [9.325, 5.227, 17.718], [9.648, 0.78, 12.256], [3.918, 8.639, 11.525], [5.67, 7.129, 15.752], [10.142, 2.14, 14.123], [6.498, 5.593, 20.84], [5.663, 3.664, 17.186]]}, "notes_on_the_results": {"known_limit": "Where our DFT code holds a lanthanide's 4f shell in the core, it uses pslibrary's PAW files with an added f projector. That projector was set by agreement with VASP, so a repeat in VASP isn't wholly independent. "}, "run_times": ["melt and quench of 2 cells with the learned potential PET-MAD, 64 runs (168 atoms): 2,203 to 5,305 s each on 4 vCPUs (AMD EPYC, Intel Xeon).", "r²SCAN relaxation in our DFT code, 128 runs (168 atoms): 153 to 782 s each on 16 vCPUs (AMD EPYC, Intel Xeon).", "HSE06 single point in our DFT code, 4 runs (168 atoms): 536 to 917 s each on 16 vCPUs (AMD EPYC)."]}